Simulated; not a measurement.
{"formula": "Y2ZnSi3", "space_group": "Imm2", "property": "relaxed structure and formation energy", "method": {"name": "r²SCAN", "program": "dft", "known_error": "On alloys and other crystals with few anions or none in our tests, it missed measured formation enthalpies by 0.05 eV per atom and volumes by 1.5% on average. Its competing phases and elements may have used one too. Put on one zero, their energies agreed within 0.13 meV per atom in nine of ten, but about one magnetic run in fifty ended in another state."}, "notes": ["A learned potential took the relaxation's first steps, and DFT finished it. No distortion of lower symmetry was looked for, except any that an order of spins or orbitals brings, so the crystal may be unstable against one.", "The hull is built from a list of measured and predicted phases of these elements, in the same method. Most of those were relaxed by a learned potential and then loosely by DFT, which in a few left the potential's cell as it was.", "In our tests the cohesive energies of 22 transition metals missed by 0.4 eV per atom on average, and a compound carries its elements' errors in proportion.", "The states at the Fermi level are averaged over about 0.1 eV.", "A label such as Y1 counts that element's sites, in the structure's order.", "The formation energy is relative to hcp Y (ferromagnetic in r²SCAN, unlike the real metal; the moments lower that metal by about 40 meV per Y atom), hcp Zn and diamond Si.", "Our list of phases has no other structure of this formula, so none was compared."], "structure": {"cell": {"a": 4.079, "b": 4.079, "c": 13.797}, "sites": [["Y", "2a", 0, 0, 0], ["Y", "2b", 0, 0.5, 0.2584], ["Zn", "2a", 0, 0, 0.5899], ["Si", "2a", 0, 0, 0.422], ["Si", "2b", 0, 0.5, 0.6713], ["Si", "2b", 0, 0.5, 0.8383]], "relaxed_in": "r²SCAN", "before_relaxation": {"source": "a calculated one from the Alexandria database", "space_group": "Imm2", "cell": {"a": 4.046, "b": 4.101, "c": 13.928}, "sites": [["Y", "2a", 0, 0, 0], ["Y", "2b", 0, 0.5, 0.2599], ["Zn", "2a", 0, 0, 0.5912], ["Si", "2a", 0, 0, 0.4235], ["Si", "2b", 0, 0.5, 0.6722], ["Si", "2b", 0, 0.5, 0.8383]]}}, "values": {"formation_energy_eV_per_atom": -0.716, "energy_above_hull_meV_per_atom": 0, "cohesive_energy_eV_per_atom": 4.67, "band_gap_eV": 0.0, "states_at_fermi_level_per_eV_per_atom": 0.18, "unenhanced_sommerfeld_coefficient_mJ_per_K2_per_mol_of_atoms": 0.42, "density_g_per_cm3": 4.74, "volume_Å3_per_atom": 19.13, "magnetic_order": "none", "dimensions_of_bonding": 3, "is_polar": true, "nearest_neighbours_Å": {"Si–Si": 2.3, "Zn–Si": 2.32, "Y–Si": 3.02}, "neighbours": {"Y1": "8 Si (2 at 3.02, 4 at 3.08 and 2 at 3.12 Å) and 4 Zn at 3.14 Å", "Y2": "10 Si (2 at 3.04, 4 at 3.09 and 4 at 3.12 Å) and 2 Zn at 3.09 Å", "Zn": "3 Si (1 at 2.32 and 2 at 2.33 Å) and 6 Y (2 at 3.09 and 4 at 3.14 Å)", "Si1": "1 Zn at 2.32 Å, 2 Si at 2.34 Å and 6 Y (2 at 3.04 and 4 at 3.08 Å)", "Si2": "1 Si at 2.30 Å, 2 Zn at 2.33 Å and 6 Y at 3.12 Å", "Si3": "3 Si (1 at 2.30 and 2 at 2.34 Å) and 6 Y (2 at 3.02 and 4 at 3.09 Å)"}, "shortest_distances_of_other_pairs_Å": {"Y–Y": 3.91}, "lowest_mixture_of_other_formulas": [{"formula": "Y3Zn2Si4", "space_group": "C2/m", "share_of_atoms": 0.75, "formation_energy_eV_per_atom": -0.728, "structure_is_from": "Alexandria"}, {"formula": "Y3Si5", "space_group": "P-62c", "share_of_atoms": 0.222, "formation_energy_eV_per_atom": -0.725, "structure_is_from": "our own calculations"}, {"formula": "Si", "share_of_atoms": 0.028}], "energy_above_that_mixture_meV_per_atom": -9}, "notes_on_the_results": {"notes": ["The relaxed crystal is itself among the listed phases, one from Alexandria.", "No lower state came from starting with parallel spins.", "It has no gap, as the valence and conduction bands overlap, by at least 0.66 eV."]}, "run_times": {"relaxation_and_ground_state": ["The learned potential PET-MAD, first guess at the structure, which DFT may not use (6 atoms): 10 s on 4 vCPUs (AMD EPYC).", "r²SCAN single point, 5 runs (6 atoms): from 8 s (288 k-points, light settings) to 13 s (288 k-points, spin-polarised, light settings) on 4 vCPUs (AMD EPYC), summing to 54 s.", "r²SCAN relaxation (6 atoms, 336 k-points, 6 steps): 19 s on 4 vCPUs (AMD EPYC).", "r²SCAN relaxation (6 atoms, 768 k-points, 5 steps): 13 s on 16 vCPUs (AMD EPYC).", "r²SCAN single point with band energies, 2 runs (6 atoms, 392 k-points): 11 s (bands at 296 k-points) and 22 s (bands at 1,132 k-points) on 16 vCPUs (AMD EPYC).", "r²SCAN single point with band energies, 2 runs (6 atoms, 392 k-points): 13 s (bands at 45 k-points) and 14 s (bands at 64 k-points) on 4 vCPUs (AMD EPYC).", "Together these used 20 vCPU-minutes."]}}